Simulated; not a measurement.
{"formula": "CuHg2GaS4", "space_group": "I-4", "property": "point defect", "of": {"defect": "N on S's site"}, "method": {"name": "HSE06 supercell at one k-point, with the atoms held where r²SCAN left them after a search in PBEsol, and corrected for its size", "program": "VASP 6.6.1, with our DFT code for the band gap and the permittivities, and pydefect 0.10.1 for the correction", "known_error": "Only two deep acceptors' levels were checked, which were 0.06 and 0.13 eV deeper than measured."}, "notes": ["Charges from +1 to −1 were calculated, in a supercell of 48 atoms whose images lie 10.5 Å apart. There, at one mean-value k-point, away from Γ, VASP relaxed eight defect structures with PBEsol, and then, with r²SCAN, the best at each charge that the defect held. A relaxation stops, often at its first step in the second functional, once it is predicted to gain under 4 meV more in the first or 8 meV in the second, and that gain is counted. One that runs out of steps may have up to 50 meV left. The size correction (after Kumagai and Oba) uses a static permittivity of 16 to 21 by axis, from our DFT code's perturbation theory with r²SCAN. That functional gives this crystal a direct gap of only 0.18 eV, so the permittivity is a rough one, from a coarse k-mesh that avoids the points of high symmetry.", "Only the nearest neighbours are listed, so longer bonds may be left out.", "The remaining notes are on the crystal's structure and ground state.", "r²SCAN puts Cu's and Ag's filled d levels too high, so such a compound's gap is typically 0.6 to 1.1 eV too narrow, and can close."], "values": {"host_band_gap_eV": 0.98}, "structure": {"cell": {"a": 5.661, "c": 10.972}, "sites": [["Cu", "2a", 0, 0, 0], ["Hg", "2b", 0, 0, 0.5], ["Hg", "2c", 0, 0.5, 0.25], ["Ga", "2d", 0, 0.5, 0.75], ["S", "8g", 0.2075, 0.2506, 0.8758]], "relaxed_in": "r²SCAN", "starting_structure": "a calculated one from the Alexandria database"}, "ground_state": {"method": "r²SCAN", "program": "our DFT code", "energy_above_hull_meV_per_atom": 17, "magnetic_order": "none"}, "notes_on_the_results": {"notes": ["VASP then ran HSE06 on four of the defect's structures and on the perfect cell, with the atoms held. Those are the states that were stable in r²SCAN or might become so, and the hybrid hasn't tested any other charge. The valence-band top is the perfect cell's highest level, moved by r²SCAN's step from its k-point to the true top, and the gap of 1.0 eV is HSE06's by our DFT code. These values leave out spin–orbit coupling, which narrows the ground state's gap by 0.04 eV.", "As the Fermi level rises through the gap, the defect's charge goes from 0 to −1. (0/−1) lies 0.27 eV above the valence-band top and 0.71 eV below the conduction-band bottom. No positive state was found to be stable in the gap (though the crossing (+1/0) lies only 0.24 eV inside the valence band).", "Counting from the valence-band top, the study from r²SCAN's energies, in the same gap, has (0/−1) shallow, about 0.024 eV from the valence-band top by a hydrogen-like model.", "At a charge of −1, it has 1 Ga at 1.90 Å, 1 Cu at 1.97 Å and 2 Hg at 2.22 Å, where S had 1 Cu at 2.29 Å, 1 Ga at 2.30 Å and 2 Hg at 2.57 Å. At a charge of 0, with one unpaired electron and 48% of the atoms' spin on one Cu, it has 1 Ga at 1.92 Å, 1 Cu at 1.96 Å and 2 Hg at 2.22 Å, where S had 1 Cu at 2.29 Å, 1 Ga at 2.30 Å and 2 Hg at 2.57 Å."]}, "run_times": {"this_property": ["Our DFT code, r²SCAN single point (8 atoms, 4×4×4 k-mesh): 7 s on 4 vCPUs (AMD EPYC).", "Our DFT code, HSE06 single point, 2 runs (8 atoms, 5×5×5 k-mesh): 52 to 75 s each on 16 vCPUs (AMD EPYC).", "Our DFT code, HSE06 single point with band energies (8 atoms, 5×5×5 k-mesh, bands at 3 k-points): 89 s on 16 vCPUs (AMD EPYC).", "Our DFT code, r²SCAN single point with band energies (8 atoms, 5×5×5 k-mesh, bands at 4 k-points): 8 s on 4 vCPUs (AMD EPYC).", "Our DFT code, r²SCAN DFPT permittivity and Born charges with their ground state (8 atoms, 4×4×4 k-mesh): 1.9 min on 16 vCPUs (AMD EPYC).", "Our DFT code, r²SCAN DFPT Γ-point phonons with their ground state (8 atoms, 4×4×4 k-mesh): 7.2 min on 16 vCPUs (AMD EPYC).", "pydefect, finite-size charge corrections, 9 runs: 2 to 4 s each on 4 vCPUs (Intel Xeon), summing to 20 s.", "Its runs, timed or not, include those on the perfect crystal, and the semilocal search for the defect's structures."]}}